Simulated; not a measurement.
{"formula": "GaAs", "crystal": "GaAs", "space_group": "F-43m", "property": "how much a point defect lowers the lattice thermal conductivity", "of": {"defect": "C on Ga's site", "site": "4a (0, 0, 0)", "charge": 0, "unpaired_electrons": 1, "guest's_distance_from_that_site_in_r²SCAN_Å": 0.0, "masses_amu": {"C": 12.0, "Ga": 69.7}, "1e20_per_cm3_as_percent_of_the_atoms": 0.23}, "series": ["Defects on Ga's site in GaAs, at a charge of 0, as scatterers of heat", "C on Ga's site in GaAs, at each charge, as a scatterer of heat", "C on Ga's site in different crystals, at a charge of 0, as a scatterer of heat"], "method": {"programs": "VASP 6.6.1 for the forces, phono3py 4.13 for three-phonon scattering and the Boltzmann equation, FourPhonon 1.3 for four-phonon scattering, and our own scripts for the sum over the three lowest branches, isotope scattering (by Tamura's formula), relaxations, force constants and T-matrix", "steps": ["The defect's spin and starting structure were taken from a separate search of ours in VASP, among several structures. By that search's energies in r²SCAN, set against HSE06's band edges, this is its stable charge for Fermi levels from 0.91 to 1.24 eV above the valence-band top, in a gap of 1.36 eV.", "It was relaxed in r²SCAN in supercells of 64 and 216 sites, and from r²SCAN's structure in HSE06 and in PBEsol in 64, each at that method's own lattice constants, with its spin held. Since one k-point can distort a defect in the small supercell, r²SCAN relaxed it there with 4 symmetric ones, and the force that one alone then leaves was taken out of the other two methods' relaxations. Its distances and stretching constants are given for the large supercell in r²SCAN, and for the small one in the other two. ", "In each of those, force constants were calculated for the guest and its first neighbours, and for any far-moved or spin-bearing atoms and their neighbours, by moves of ±0.02 Å, with symmetry used for equivalent atoms. In r²SCAN's small supercell that was done for the nearest 17 atoms, out to about the second neighbours, and every method takes the outer ones' part from there. HSE06 and PBEsol take the change from the small supercell to the large one from r²SCAN. Further out, to about 11 Å, the change in the force constants comes from the defect's strain and the pure crystal's third-order constants.", "Each phonon's rate of scattering is the T-matrix's, which holds to all orders for one defect in an endless crystal (after Mingo and others, 2010). It's averaged over the defect's orientations, multiplied by the concentration, and added to the phonon's other rates. A rate that is given for a frequency is a weighted mean over the phonons within about 12% of it, each scaled to it as the fourth power (or within about 20% and as the square, for the pure crystal's). So near a sharp resonance it can be far from the rate at that very frequency. Mass and bonds interfere, so their separate parts don't add up to the whole. A resonance here is a frequency at which one scattering channel's phase shift rises through an odd multiple of π/2, where that channel scatters as strongly as it can. It may be sharp or very broad, and is counted only if the shift goes on by at least 0.1π before it falls back. The shifts are found with the crystal's spectrum smoothed over about 0.2% of its highest frequency, so a resonance that needs a sharper feature of that spectrum, such as a flat band's edge, isn't counted. In 200 tests on coarser grids of frequencies and wavevectors, 96% gave the same result within 3%. In the others the lowest resonance moved by up to 60%, or was found on only one grid.", "The pure crystal was relaxed in each method, at 0 K and with no thermal expansion. HSE06's was relaxed in r²SCAN with the hybrid's change in the forces and stress added, as found in a supercell of 64 atoms.", "Its harmonic force constants come from moving each atom by ±0.02 Å, in r²SCAN in a supercell of 216 atoms. HSE06's and PBEsol's are those, plus the method's own difference from r²SCAN in 64 atoms. Each supercell has one k-point, away from Γ, and a cutoff of 420 eV. The host's Ga has its d shell in the PAW core. The dipoles' long-range part has VASP's Born charges in PBEsol, and the electronic permittivity in r²SCAN from our DFT code. It's multiplied by 1.01 in HSE06 and 0.88 in PBEsol, as fitted to their distant force constants.", "Its third- and fourth-order constants were fitted to the forces in small, randomly shaken supercells, in r²SCAN and in PBEsol. HSE06 has no fit of its own. It takes r²SCAN's, with the third order multiplied by 1.03, the ratio of the two methods' cubic forces in one shaken supercell.", "The conductivity is the lattice's alone, with three-phonon, four-phonon and natural isotope scattering, and is a mean over directions unless one is named. Relaxation times were summed over a mesh of 29,791 wavevectors, except in the three lowest branches, which our own script summed over 6,000 distinct ones that crowd towards Γ. There the three- and four-phonon rates are interpolated, with the three-phonon ones near Γ calculated on meshes two and four times as fine. For longer waves than were calculated, both are taken to fall as the square of the frequency. What the full solution of the Boltzmann equation adds to the relaxation times' result was taken from a mesh of 9,261 wavevectors, and the tunnelling between branches was added."], "known_error": "This method missed our pass mark against measurements at 300 K. For 11 impurities that give few free carriers, r²SCAN's added thermal resistivity is typically off by a factor of 1.6, either way, where the mark was 1.5. The worst three are off by 2.5 to 3, and the conductivity itself typically by 22%. Of 21 pairs of their samples that differ clearly, 15 are in the right order. A twelfth impurity gave no result. The change in the force constants is cut off beyond the nearest atoms, in every method alike. Against r²SCAN's own forces for a frozen sound wave, on ten dopants, that put the bonds' part of the scattering off by about 10% in the middle of the acoustic band, and by a typical factor of 1.5 (2.7 at worst) at the lowest frequencies tested, either way. Against published calculations of 12 defects, r²SCAN's added resistivity is within 40% for nine. For three shallow dopants it's about two to four times smaller than theirs, which we haven't explained."}, "results": {"r²SCAN": {"mean_conductivity_at_300_K_W_per_m_K": {"pure": 43.2, "1e17 per cm³": 43.1, "1e18 per cm³": 42.8, "1e19 per cm³": 40.3, "1e20 per cm³": 27.7, "1e21 per cm³": 11.5}, "defects_per_cm3_that_lower_it_by": {"a tenth": 1.6e+19, "half": 2.1e+20}, "with_1e20_defects_per_cm3": {"fall_at_300_K_percent": 36, "added_thermal_resistivity_at_300_K_m_K_per_kW": 13, "conductivity_at_300_K_with_part_of_the_scattering_W_per_m_K": {"the change of mass alone": 36.0, "the change of the bonds alone": 29.5}, "other_conductivities_W_per_m_K": {"at 200 K": {"pure": 70.5, "with_defects": 38.5}, "at 400 K": {"pure": 30.7, "with_defects": 21.7}, "at 600 K": {"pure": 19.0, "with_defects": 15.0}, "with boundaries that limit free paths to 20 nm, at 300 K": {"pure": 7.19, "with_defects": 5.67}, "with boundaries that limit free paths to 100 nm, at 300 K": {"pure": 16.6, "with_defects": 11.1}, "with boundaries that limit free paths to 1000 nm, at 300 K": {"pure": 31.2, "with_defects": 19.0}}, "below_which_half_of_the_heat_is_carried_by_relaxation_times_at_300_K": {"frequency_THz": {"pure": 1.8}, "free_path_nm": {"pure": 190}}, "mean_scattering_rates_of_phonons_at_300_K_per_ns": {"0.5 THz": {"by_their_mass_alone": 0.0073, "in_the_pure_crystal": 2.2}, "1 THz": {"by_their_mass_alone": 0.13, "in_the_pure_crystal": 4.8}, "1.5 THz": {"by_their_mass_alone": 0.79, "in_the_pure_crystal": 9.0}, "2 THz": {"by_their_mass_alone": 4.4, "in_the_pure_crystal": 30}, "3 THz": {"in_the_pure_crystal": 49}, "4 THz": {"by_their_mass_alone": 10, "in_the_pure_crystal": 85}}}, "lowest_resonance": {"frequency_THz": 3.5}, "the_guest's_neighbours": [{"to": "4 As", "distance_Å": 2.16, "stretching_constant_eV_per_Å2": 2.4}], "Ga's_neighbours_in_the_pure_crystal": [{"to": "4 As", "distance_Å": 2.46, "stretching_constant_eV_per_Å2": 5.9}], "principal_stiffnesses_against_moving_that_atom_alone_eV_per_Å2": {"C": [7.8, 7.8, 7.8], "Ga in the pure crystal": [9.6, 9.6, 9.6]}}, "HSE06": {"mean_conductivity_at_300_K_W_per_m_K": {"pure": 46.9, "1e17 per cm³": 46.9, "1e18 per cm³": 46.6, "1e19 per cm³": 43.9, "1e20 per cm³": 30.6, "1e21 per cm³": 13.1}, "defects_per_cm3_that_lower_it_by": {"a tenth": 1.7e+19, "half": 2.3e+20}, "with_1e20_defects_per_cm3": {"fall_at_300_K_percent": 35, "added_thermal_resistivity_at_300_K_m_K_per_kW": 11, "conductivity_at_300_K_with_part_of_the_scattering_W_per_m_K": {"the change of mass alone": 38.9, "the change of the bonds alone": 32.9}, "other_conductivities_W_per_m_K": {"at 200 K": {"pure": 76.5, "with_defects": 43.0}, "at 400 K": {"pure": 33.4, "with_defects": 23.9}, "at 600 K": {"pure": 20.8, "with_defects": 16.5}, "with boundaries that limit free paths to 20 nm, at 300 K": {"pure": 7.42, "with_defects": 5.86}, "with boundaries that limit free paths to 100 nm, at 300 K": {"pure": 17.3, "with_defects": 11.7}, "with boundaries that limit free paths to 1000 nm, at 300 K": {"pure": 33.3, "with_defects": 20.6}}, "below_which_half_of_the_heat_is_carried_by_relaxation_times_at_300_K": {"frequency_THz": {"pure": 1.8}, "free_path_nm": {"pure": 220}}, "mean_scattering_rates_of_phonons_at_300_K_per_ns": {"0.5 THz": {"by_their_mass_alone": 0.007, "in_the_pure_crystal": 1.9}, "1 THz": {"by_their_mass_alone": 0.12, "in_the_pure_crystal": 4.4}, "1.5 THz": {"by_their_mass_alone": 0.73, "in_the_pure_crystal": 7.9}, "2 THz": {"by_their_mass_alone": 4.0}, "3 THz": {"in_the_pure_crystal": 50}, "4 THz": {"by_their_mass_alone": 14, "in_the_pure_crystal": 70}}}, "lowest_resonance": {"frequency_THz": 3.6}, "the_guest's_neighbours": [{"to": "4 As", "distance_Å": 2.14, "stretching_constant_eV_per_Å2": 3.1}], "Ga's_neighbours_in_the_pure_crystal": [{"to": "4 As", "distance_Å": 2.45, "stretching_constant_eV_per_Å2": 6.1}], "principal_stiffnesses_against_moving_that_atom_alone_eV_per_Å2": {"C": [9.0, 9.0, 9.0], "Ga in the pure crystal": [10.0, 10.0, 10.0]}}, "PBEsol": {"mean_conductivity_at_300_K_W_per_m_K": {"pure": 36.9, "1e17 per cm³": 36.9, "1e18 per cm³": 36.7, "1e19 per cm³": 35.3, "1e20 per cm³": 27.1, "1e21 per cm³": 13.4}, "defects_per_cm3_that_lower_it_by": {"a tenth": 2.5e+19, "half": 4e+20}, "with_1e20_defects_per_cm3": {"fall_at_300_K_percent": 27, "added_thermal_resistivity_at_300_K_m_K_per_kW": 9.8, "conductivity_at_300_K_with_part_of_the_scattering_W_per_m_K": {"the change of mass alone": 32.0, "the change of the bonds alone": 28.5}, "other_conductivities_W_per_m_K": {"at 200 K": {"pure": 61.0, "with_defects": 39.6}, "at 400 K": {"pure": 26.2, "with_defects": 20.7}, "at 600 K": {"pure": 16.1, "with_defects": 13.8}, "with boundaries that limit free paths to 20 nm, at 300 K": {"pure": 6.14, "with_defects": 5.07}, "with boundaries that limit free paths to 100 nm, at 300 K": {"pure": 13.6, "with_defects": 10.1}, "with boundaries that limit free paths to 1000 nm, at 300 K": {"pure": 25.8, "with_defects": 18.1}}, "below_which_half_of_the_heat_is_carried_by_relaxation_times_at_300_K": {"frequency_THz": {"pure": 1.6}, "free_path_nm": {"pure": 250}}, "mean_scattering_rates_of_phonons_at_300_K_per_ns": {"0.5 THz": {"by_their_mass_alone": 0.009, "in_the_pure_crystal": 1.9}, "1 THz": {"by_their_mass_alone": 0.16}, "1.5 THz": {"by_their_mass_alone": 1.2}, "2 THz": {"by_their_mass_alone": 6.3, "in_the_pure_crystal": 44}, "3 THz": {"in_the_pure_crystal": 70}, "4 THz": {"by_their_mass_alone": 8.1, "in_the_pure_crystal": 130}}}, "lowest_resonance": {"frequency_THz": 3.2}, "the_guest's_neighbours": [{"to": "4 As", "distance_Å": 2.13, "stretching_constant_eV_per_Å2": 3.4}], "Ga's_neighbours_in_the_pure_crystal": [{"to": "4 As", "distance_Å": 2.46, "stretching_constant_eV_per_Å2": 5.9}], "principal_stiffnesses_against_moving_that_atom_alone_eV_per_Å2": {"C": [8.8, 8.8, 8.8], "Ga in the pure crystal": [9.3, 9.3, 9.3]}}}, "structure": {"host": {"cell_in_Å": {"r²SCAN": {"a": 5.672}, "HSE06": {"a": 5.667}, "PBEsol": {"a": 5.683}}, "sites_in_r²SCAN": [["Ga", "4a", 0.0, 0.0, 0.0], ["As", "4c", 0.25, 0.25, 0.25]], "starting_structure": "a measured one from the Crystallography Open Database"}, "the_guest's_place_in_r²SCAN_as_fractions_of_the_cell": [0.0, 0.0, 0.0], "nearby_atoms_in_r²SCAN_in_Å_from_the_guest_with_x_along_a_and_y_in_the_plane_of_a_and_b": [["C", 0.0, 0.0, 0.0], ["As", 1.25, 1.25, 1.25], ["As", -1.25, -1.25, 1.25], ["As", -1.25, 1.25, -1.25], ["As", 1.25, -1.25, -1.25], ["Ga", 2.77, 2.77, -0.02], ["Ga", -2.77, -2.77, -0.02], ["Ga", -2.77, -0.02, -2.77], ["Ga", 0.02, 2.77, -2.77], ["Ga", 2.77, -0.02, 2.77], ["Ga", 0.02, -2.77, 2.77], ["Ga", 2.77, -2.77, 0.02], ["Ga", -0.02, -2.77, -2.77], ["Ga", 2.77, 0.02, -2.77], ["Ga", -2.77, 2.77, 0.02], ["Ga", -2.77, 0.02, 2.77], ["Ga", -0.02, 2.77, 2.77]]}, "notes": {"on all the methods": ["These values are for this defect alone, spread at random, with no clusters or precipitates. The higher concentrations may be far more than the crystal can dissolve.", "Scattering by the defect's spin, or by its hopping between equivalent distortions, is left out.", "Spin–orbit coupling is left out.", "In r²SCAN, the added resistivity at 1e20 per cm³ changes by 0.99% without the finest mesh of wavevectors, by relaxation times, and by 16% if the second neighbours' own force constants come from the strain alone. So the change in the bonds reaches far, and some of it probably lies beyond the atoms that were moved.", "In the small supercell, one k-point leaves a force of up to 0.30 eV/Å in r²SCAN on the structure that was relaxed with several. So the defect feels its periodic images strongly there, and the other methods' differences from r²SCAN are less sure.", "The pure crystal's own force constants and scattering rates were calculated once beforehand, in 113 core-hours, which the runs below leave out."], "on r²SCAN": ["Left free, it lost some of the symmetry of r²SCAN's structure in the small supercell, but gained only 5 meV by that. The single k-point lacks that symmetry too and is the likely cause, so it was relaxed again with the symmetry held, and that is the structure used."], "on HSE06": ["Force constants that should be equal differ from their mean by up to 0.47 eV/Å², or 4.3% of a host atom's stiffness, so they are rough.", "Left free, it lost some of the symmetry of r²SCAN's structure in the small supercell, but gained under 1 meV by that. The single k-point lacks that symmetry too and is the likely cause, so it was relaxed again with the symmetry held, and that is the structure used."], "on PBEsol": ["Force constants that should be equal differ from their mean by up to 0.33 eV/Å², or 3.2% of a host atom's stiffness, so they are rough.", "Left free, it lost some of the symmetry of r²SCAN's structure in the small supercell, but gained only 1 meV by that. The single k-point lacks that symmetry too and is the likely cause, so it was relaxed again with the symmetry held, and that is the structure used."]}, "run_times": ["r²SCAN relaxation in VASP, 3 runs (64 to 216 atoms): 1,117 to 2,961 s each on 32 vCPUs (AMD EPYC, Intel Xeon).", "r²SCAN relaxation in VASP (64 atoms): 112 s on 16 vCPUs (AMD EPYC).", "r²SCAN force constants in VASP, 4 runs (64 atoms): 1,395 to 1,707 s each on 16 vCPUs (AMD EPYC, Intel Xeon).", "the change in the force constants, and the supercell's stability, 14 runs: 1 to 2 s each on 4 vCPUs (AMD EPYC, Intel Xeon).", "r²SCAN force constants in VASP, 2 runs (216 atoms): 3,156 to 3,170 s each on 32 vCPUs (AMD EPYC).", "the change in the force constants, matched between the supercells, 3 runs: 2 s each on 4 vCPUs (Intel Xeon).", "the T-matrix, and the Boltzmann equation in phono3py, 3 runs: 319 to 389 s each on 16 vCPUs (AMD EPYC, Intel Xeon).", "the scattering's phase shifts, for any resonances, 3 runs: 103 to 133 s each on 16 vCPUs (AMD EPYC).", "HSE06 relaxation in VASP, 2 runs (64 atoms): 742 to 981 s each on 16 vCPUs (AMD EPYC).", "HSE06 single point, with the orbitals' phases, in VASP (64 atoms): 382 s on 16 vCPUs (AMD EPYC).", "HSE06 force constants in VASP, 5 runs (64 atoms): 1,402 to 1,993 s each on 16 vCPUs (AMD EPYC).", "PBEsol relaxation in VASP, 2 runs (64 atoms): 182 to 208 s each on 16 vCPUs (AMD EPYC).", "PBEsol force constants in VASP, 2 runs (64 atoms): 383 to 621 s each on 16 vCPUs (AMD EPYC, Intel Xeon)."]}